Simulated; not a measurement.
{"formula": "HfTeS4", "space_group": "P2/m", "property": "one free layer's structure and bands, and the energy to peel it off the crystal", "method": {"name": "r²SCAN+rVV10, with HSE06 for the gap that is marked so", "program": "dft", "known_error": "In our tests its exfoliation energies lay within the wide scatter of measurements for three crystals and 35% under the one measurement for a fourth, the gaps of 11 monolayers were on average a fifth narrower than tunnelling spectra give on a substrate (which itself narrows them), and the ionisation energies of three dichalcogenides were within 0.15 eV of the usual values on a substrate, so that with the narrow gaps their affinities came out 0.4 to 0.6 eV too large, while wide-gap BN's ionisation energy was 1.5 eV too small. Those tests were all without HSE06."}, "notes": ["X lies along the layer's a, and Y along its b.", "The layer's other figures leave out spin–orbit coupling.", "The shortest contact between the crystal's layers is S–S.", "The layer was relaxed with about 14 Å of vacuum between its images, keeping its symmetry, and wasn't tested for distortions or unstable vibrations. Its cell is converged to about 0.3% by its stress, with any steps made between relaxations in fixed cells.", "The space group and the ground state are the bulk crystal's, as are the sizes of the errors in the later notes, though their warnings about the method hold for the layer too.", "The remaining notes are on the crystal's structure and ground state.", "The gap in r²SCAN+rVV10 is typically 20 to 30% too narrow, by our tests."], "caution": "Some of these results are doubtful; see the notes after them.", "values": {"exfoliation_energy_meV_per_Å2": 17.0, "exfoliation_energy_meV_per_atom": 69, "layer_band_gap_eV": 1.48, "layer_gap_is_direct": null, "layer_least_direct_gap_eV": 1.5, "layer_least_direct_gap_at": "Y", "layer_band_gap_hse06_eV": 1.78, "layer_band_gap_with_spin_orbit_eV": 1.38, "layer_ionisation_energy_eV": 6.15, "layer_electron_affinity_eV": 4.68, "layer_magnetic_order": "none", "layer_thickness_between_outermost_nuclei_Å": 2.95, "layer_strain_when_freed_percent": 0.0, "layer_spacing_in_the_crystal_Å": 5.87, "shortest_contact_between_layers_Å": 3.63}, "structure": {"free_layer": {"layer_group_in_its_standard_setting": "p2/m11", "cell": {"a": 3.701, "b": 6.539, "gamma": 90.0}, "columns": ["element", "x", "y", "height_Å"], "atoms": [["Hf", 0.0, 0.0, 0.0], ["Te", 0.5, 0.5, 0.0], ["S", 0.0, 0.6811, -1.477], ["S", 0.5, 0.1604, -1.425], ["S", 0.5, 0.8396, 1.425], ["S", 0.0, 0.3189, 1.477]], "relaxed_in": "r²SCAN+rVV10"}, "bulk_crystal": {"cell": {"a": 6.539, "b": 3.701, "c": 5.867, "beta": 90.68}, "sites": [["Hf", "1a", 0, 0, 0], ["Te", "1e", 0.5, 0.5, 0], ["S", "2m", 0.3213, 0, 0.2512], ["S", "2n", 0.1575, 0.5, 0.7565]], "relaxed_in": "r²SCAN+rVV10", "starting_structure": "a calculated one from the Alexandria database"}}, "ground_state": {"method": "r²SCAN+rVV10", "program": "dft", "energy_above_hull_meV_per_atom": 72, "magnetic_order": "none"}, "notes_on_the_results": {"notes": ["The layer's gap comes out indirect, with its valence top at Y and its conduction bottom at Γ, but by under 0.1 eV, too little for the method to settle.", "In HSE06, by the DFT code, at the same positions and without spin–orbit coupling, the layer's gap is 1.78 eV, direct or nearly so. The crystal's gap in HSE06 is 1.57 eV.", "In the DFT code's r²SCAN+rVV10, the layer's gap is 1.38 eV with spin–orbit coupling and 1.48 eV without."]}, "run_times": {"this_property": ["r²SCAN+rVV10 single point, 12 runs (6 atoms): from 7 s (120 k-points) to 17 s (24 k-points, cell with vacuum) on 4 vCPUs (Intel Xeon), summing to 2.4 min.", "r²SCAN+rVV10 relaxation in a fixed cell, 3 runs (6 atoms, 24 k-points, cell with vacuum): from 12 s (5 steps) to 26 s (4 steps) on 4 vCPUs (Intel Xeon), summing to 63 s.", "r²SCAN+rVV10 single point with band energies, 2 runs (6 atoms, 24 k-points, bands at 68 k-points, cell with vacuum): 5 to 8 s each on 16 vCPUs.", "r²SCAN+rVV10 single point with band energies, 6 runs (6 atoms, 24 k-points, cell with vacuum): from 13 s (bands at 15 k-points) to 34 s (bands at 38 k-points) on 4 vCPUs (Intel Xeon), summing to 2.3 min.", "HSE06 single point with band energies (6 atoms, 40 k-points, bands at 3 k-points): 23 s on 32 vCPUs (Intel Xeon).", "HSE06 single point with band energies (6 atoms, 96 k-points, bands at 5 k-points): 23 s on 16 vCPUs (Intel Xeon).", "r²SCAN+rVV10+SOC single point with band energies, 2 runs (6 atoms, 16 k-points, cell with vacuum): 7 s (bands at 11 k-points) and 8 s (with a search for the band edges over many further k-points) on 16 vCPUs (Intel Xeon).", "Together these used 49 vCPU-minutes."]}}